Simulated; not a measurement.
{"formula": "Sr2CeMnO6", "space_group": "P2_1/c", "property": "refractive index and optical absorption", "method": {"name": "r²SCAN+U by independent particles, moved to HSE06's gap, without excitons, local fields, phonons or spin–orbit coupling", "program": "dft", "known_error": "We have no test on magnets, and in our tests on 54 other crystals with direct gaps over 1.2 eV, it missed the refractive index measured below the gap by 3% on average."}, "notes": ["In a magnet one shift for all transitions is crude, and those within an ion's own shell, which colour many such crystals, are missing. r²SCAN+U misplaces the f levels of Ce, so the transitions from or to them are unreliable.", "The onsets share the error of HSE06's gap. In our tests on 44 magnetic insulators of 3d metals, HSE06 missed the measured gap, mostly an edge of absorption, by 0.7 eV on average, and was usually too wide.", "Coordinates of k are in the reciprocal axes of the conventional cell.", "The remaining notes are on the crystal's structure and ground state.", "In our tests on oxides, the gap in r²SCAN with a U missed measured ones by 0.5 eV on average, and was about as often too wide as too narrow.", "r²SCAN+U can choose the wrong magnetic order, or give one to a crystal that really has none."], "structure": {"cell": {"a": 5.761, "b": 5.744, "c": 9.921, "beta": 125.07}, "sites": [["Sr", "4e", 0.258, 0.0241, 0.7519], ["Ce", "2a", 0, 0, 0], ["Mn", "2d", 0.5, 0, 0.5], ["O", "4e", 0.2046, 0.0108, 0.2687], ["O", "4e", 0.2766, 0.7059, 0.0341], ["O", "4e", 0.3311, 0.2393, 0.034]], "relaxed_in": "r²SCAN+U (U = 1 eV on Ce and 1.7 eV on Mn)", "starting_structure": "a calculated one from the Alexandria database"}, "values": {"refractive_index_at_long_wavelengths": 2.23, "electronic_permittivity": 4.97, "refractive_index_at_589_nm": 2.33, "refractive_index_at_589_nm_by_polarisation": {"along b": 2.33, "at 9° from c": 2.33, "nearly perpendicular to the bc plane": 2.34}, "birefringence_at_long_wavelengths": 0.015, "birefringence_at_589_nm": 0.017, "abbe_number": 15, "onset_of_direct_absorption_at_1_per_μm_eV": 3.78, "onset_above_band_gap_eV": 0.01, "onset_of_direct_absorption_at_10_per_μm_eV": 3.86, "direct_absorption_at_589_nm_per_μm": 0, "efficiency_of_an_ideal_solar_cell_0.5_μm_thick_by_direct_absorption_percent": 0.3}, "ground_state": {"method": "r²SCAN+U", "program": "dft", "energy_above_hull_meV_per_atom": 47, "magnetic_order": "antiferromagnetic"}, "notes_on_the_results": {"notes": ["Every transition is moved up by 1.15 eV, which makes the least direct gap 3.78 eV, as in HSE06. That is also its band gap, to within 0.02 eV.", "The transition across r²SCAN+U's least direct gap, at a point near k = (0.23, 0.03, −0.27), is weak: its Kane energy 2|p|²/m is 0.04 eV, as a mean over polarisations. The first transition at that point whose mean Kane energy is 1 eV or more lies 2.48 eV higher. But absorption is strong just above that gap, so the transition across the least direct gap doesn't describe the edge.", "The polarisations' onsets lie close together: their spread, from where one reaches 1 per μm to where all do, is 0.03 eV.", "Up to 11 eV, the mean ε₂, smoothed by 0.1 eV, has peaks of 6.7 at 4.5 eV, 6.0 at 6.1 eV and 4.6 at 8.6 eV."]}, "run_times": {"this_property": ["HSE06 single point with band energies (20 atoms, 36 k-points, bands at 10 k-points, spin-polarised): 6.4 min on 16 vCPUs (AMD EPYC).", "r²SCAN+U single point with independent-particle optics, 2 runs (20 atoms, 150 k-points, spin-polarised): 78 s (1 k-point for the optics, 86 empty bands) and 28 min (113 empty bands, k·p interpolation between the k-points) on 16 vCPUs (AMD EPYC).", "Together these used 9.4 vCPU-hours."]}}